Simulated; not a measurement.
{"formula": "ZnAl", "space_group": "P4/nmm", "property": "electric field gradients and quadrupole couplings", "method": {"name": "r²SCAN", "program": "dft", "known_error": "In our tests on 74 crystals, 83 quadrupole couplings of various elements lay typically 10% from the measured ones, and within 25% four times in five, though small ones can be far off."}, "notes": ["The gradients are for atoms at rest. Vzz is the tensor's principal value of largest size. A coupling is the size of eQVzz/h, for the isotope's tabulated quadrupole moment Q (Stone, IAEA, INDC(NDS)-0833, 2021)."], "caution": "Some of these results are doubtful; see the notes after them.", "values": {"sites": {"Zn": {"Vzz_1e21_V_per_m2": -0.95, "asymmetry": 0.0, "isotope": "67Zn", "quadrupole_coupling_size_MHz": 2.81, "highest_NQR_line_MHz": 0.844}, "Al": {"Vzz_1e21_V_per_m2": 0.42, "asymmetry": 0.0, "Vzz_axis": "along c", "isotope": "27Al", "quadrupole_coupling_size_MHz": 1.48, "highest_NQR_line_MHz": 0.443}}}, "structure": {"origin_choice": 2, "cell": {"a": 2.792, "c": 7.773}, "sites": [["Zn", "2c", 0.25, 0.25, 0.1188], ["Al", "2c", 0.25, 0.25, 0.6326]], "relaxed_in": "r²SCAN", "starting_structure": "a calculated one from the Alexandria database"}, "ground_state": {"method": "r²SCAN", "program": "dft", "energy_above_hull_meV_per_atom": 22, "magnetic_order": "none"}, "notes_on_the_results": {"notes": ["By Löwdin's projections, Al's p orbital along the axis of Vzz holds 0.90 electrons, and the two across it 0.78 each on average. These counts move charge from anions to cations, so they compare only between sites with like neighbours, and to about 0.03 electron. In our tests an imbalance of under 0.2 electron followed the gradient poorly.", "At Zn, a coarser mesh of k-points may change the gradient by up to a quarter, or by 0.04 × 10²¹ V/m² where it is small."]}, "run_times": {"this_property": ["r²SCAN single point with electric field gradients (4 atoms, 15,680 k-points): 10 s on 16 vCPUs (AMD EPYC).", "r²SCAN single point with electric field gradients (4 atoms, 6,300 k-points): 14 s on 4 vCPUs (AMD EPYC).", "r²SCAN single point (4 atoms, 3,468 k-points): 12 s on 4 vCPUs (AMD EPYC).", "Together these used 4.4 vCPU-minutes."]}}